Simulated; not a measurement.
{"formula": "Ce5AmP6", "space_group": "C2/m", "property": "band gap", "method": {"name": "HSE06, without phonons or spin–orbit coupling", "program": "dft", "known_error": "In our tests HSE06 closed several narrow gaps, of up to 0.3 eV, and an optical one of 0.75 eV. A zero can also be false where the real crystal has a lower symmetry."}, "notes": ["The run keeps the crystal's symmetry, so it could miss a gap that needs orbitals or charges to order.", "The remaining notes are on the crystal's structure and ground state.", "Nearly all the compounds of Am from which the hull is built are copies of like elements' compounds, so a missing competing phase is likelier than usual.", "r²SCAN leaves the 4f electron of trivalent Ce at the Fermi level, which can make an insulator a metal. A partly filled 4f shell has several states in r²SCAN, and a calculation can end in one that is up to 0.1 eV per atom above the lowest.", "A partly filled 5f shell has several states in r²SCAN, and a calculation can end in one that is up to 0.1 eV per atom above the lowest, with another gap and another ranking of the magnetic orders. In our tests, r²SCAN's volumes for metals with moments on americium ran from 4 to 15% too large. In our tests against measurement, r²SCAN bound trivalent americium too weakly, by about 0.8 eV for each Am atom, and tetravalent by 0.4. So it can make americium divalent where it really isn't.", "The ground state's moments on americium are the spins alone, without the orbital moments that spin–orbit coupling brings. In trivalent americium, the usual kind, the orbital moment cancels the spin, so americium may really have no moment.", "DFT can miss strong correlation in the 5f bands of americium, so the real states at the Fermi level may be quite different.", "r²SCAN+rVV10 can give a metal moments that are too large, or that the real one lacks, and can choose the wrong order."], "caution": "The crystal's structure or ground state is in some doubt; see the notes after the results.", "structure": {"cell": {"a": 7.18, "b": 12.437, "c": 7.19, "beta": 109.44}, "sites": [["Ce", "2a", 0, 0, 0], ["Ce", "4g", 0, 0.3334, 0], ["Ce", "4h", 0, 0.1668, 0.5], ["Am", "2d", 0, 0.5, 0.5], ["P", "4i", 0.2493, 0, 0.7505], ["P", "8j", 0.2495, 0.1671, 0.2498]], "relaxed_in": "r²SCAN+rVV10", "starting_structure": "a guess, made by putting other elements into another crystal's structure, with its cell estimated from like compounds, by learned potentials and a fit to DFT's volumes"}, "values": {"band_gap_eV": 0.0}, "ground_state": {"method": "r²SCAN+rVV10", "program": "dft", "energy_above_hull_meV_per_atom": 0, "band_gap_eV": 0.0, "band_gap_with_spin_orbit_eV": 0.0, "magnetic_order": "antiferromagnetic", "kind_of_order_is_decided_in_this_method": false}, "notes_on_the_results": {"notes": ["The remaining notes are on the crystal's structure and ground state.", "The magnetic order is undecided, since the lowest states are too close to rank with confidence."]}, "run_times": {"this_property": ["HSE06 single point with band energies, 2 runs (24 atoms, 30 k-points, bands at 10 k-points, spin-polarised): 2.7 to 8.5 h each on 32 vCPUs (Intel Xeon).", "PBEsol+U single point, 3 runs (24 atoms, 4 k-points, spin-polarised): 59 s to 5.2 min each on 4 vCPUs (Intel Xeon), summing to 9.9 min.", "PBEsol+U search for the lowest filling of the orbitals (24 atoms, 4 k-points, spin-polarised, light settings): 6.9 min on 4 vCPUs (Intel Xeon).", "Together these used 361 vCPU-hours."]}}